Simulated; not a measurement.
{"formula": "CdThV2O8", "space_group": "I-4m2", "property": "spin–orbit splittings at the band edges", "method": {"name": "r²SCAN with spin–orbit coupling", "program": "dft", "known_error": "In our tests on 11 semiconductors with no atom heavier than tellurium, r²SCAN's split-off energies were typically 5% under the measured ones (in Carrier and Wei, arXiv:cond-mat/0403409), while its gaps are usually too narrow, and its spin splittings have had only one test against measurement (Sakano et al., arXiv:1205.3005)."}, "notes": ["The bands, and so the gap, were made self-consistent with spin–orbit coupling, with no atom moved.", "The remaining notes are on the crystal's structure and ground state.", "In our tests on thirteen oxides of pentavalent V, the gap in r²SCAN was from 13% narrower than the measured one to 30% wider, and more often wider."], "values": {"r²SCAN_gap_without_the_coupling_eV": 3.48, "r²SCAN_gap_with_the_coupling_eV": 3.49, "valence_top_at": "Γ", "conduction_bottom_at": "Γ", "valence_spin_splitting_meV": 0, "valence_spin_splitting_coefficient_α_eV_Å": "under 0.05", "conduction_spin_splitting_meV": 0, "conduction_spin_splitting_coefficient_α_eV_Å": "under 0.05"}, "structure": {"cell": {"a": 7.204, "c": 6.465}, "sites": [["Cd", "2a", 0, 0, 0], ["Th", "2c", 0, 0.5, 0.25], ["V", "2b", 0, 0, 0.5], ["V", "2d", 0, 0.5, 0.75], ["O", "8i", 0.1859, 0, 0.6632], ["O", "8i", 0.3183, 0, 0.0785]], "relaxed_in": "r²SCAN", "starting_structure": "a calculated one, made by putting other elements into a structure from the Materials Project or the Crystallography Open Database and relaxing it with the learned potential PET-OMat"}, "ground_state": {"method": "r²SCAN", "program": "dft", "energy_above_hull_meV_per_atom": 0, "magnetic_order": "none"}, "notes_on_the_results": {"notes": ["Without the coupling, the valence edge at Γ has three levels within 98 meV. With it, the second pair of levels there lies 85 meV lower than the first, and the third 98 meV lower. The closest fit to one threefold level has a split-off energy of 16 meV. That doesn't count as a value, since the fit misses one of the levels by 4.7 meV.", "Without the coupling, the conduction edge isn't a threefold level that lies clear of the other bands, so it gets no split-off energy.", "Spins at the valence edge: the band's two branches lie within 1 meV of each other. Near Γ they have no splitting that is linear in k, or one with a coefficient under 0.05 eV Å. The fit gives about 0.011, which is too small to be resolved here.", "Spins at the conduction edge: the band's two branches lie within 1 meV of each other. Near Γ they have no splitting that is linear in k, or one with a coefficient under 0.05 eV Å."]}, "run_times": {"this_property": ["r²SCAN+SOC single point with band energies (12 atoms, 4×4×4 k-mesh, with a search for the band edges over many further k-points): 14 s on 16 vCPUs (AMD EPYC)."]}}